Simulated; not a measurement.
{"property": "capture of carriers at a defect's level", "host": "monoclinic HfO₂", "formula": "HfO2", "space_group": "P2_1/c", "defect": "In on a site of Hf next to Mg on a site of Hf", "symbol": "In_Hf–Mg_Hf", "level": "(-2/-3)", "method": "Every value is calculated by DFT, and not measured, in our plane-wave PAW DFT code. Each is under its method's name: the screened hybrid HSE06; DD-r²SCAN, which is r²SCAN with a share of 1/ε∞ = 0.22 of unscreened exact exchange; the middle-range hybrid HISS; or plain r²SCAN, whose gap is too narrow. The cell has 144 sites, on r²SCAN's lattice, with one mean-value k-point and smooth cutoffs centred on 510 eV (HSE06 and HISS) and 540 eV (DD-r²SCAN and r²SCAN). Each charge's start came from a search of many sites, shapes and spins in r²SCAN and HSE06, on an earlier build. HSE06 relaxed those starts. To find two states that a downhill path joins, one charge's structure is then given the other charge and relaxed. Each method relaxed both states at those spins, and followed each along the line through the minima, with closed shells kept unpolarised. Lower electronic states were searched for at both minima's structures, and not at the other points. The points take a looser SCF tolerance than the default, which moved a test's energy by under 0.2 meV. Where the carrier leaves its orbital on the defect, the difference of the two curves is extended as a straight line. Levels have Kumagai and Oba's correction (Phys. Rev. B 89, 195205), and count from that method's own band edges. The ions beyond the cell are added, as a second vibration that a point charge displaces, to the relaxation energies, Huang–Rhys factors, light, barriers and cross-sections. Cross-sections follow Alkauskas, Yan and Van de Walle (Phys. Rev. B 90, 075202), on each method's anharmonic curves. All take HSE06's electron–phonon coupling with the bands within 26 meV of the edge, uncorrected for the cell's charge, and a point charge's Sommerfeld factor at HSE06's harmonic mean mass. That analysis is by our own code. There is no spin–orbit coupling, dispersion term, vibrational entropy or narrowing of the gap by vibrations.", "lab_check": {"result": "This kind missed most of the marks that were set before it was compared with measurements. Only its levels passed. The figures are HSE06's, mostly for Si, Ge and GaN, and no gate oxide or silicon nitride was checked.", "levels": "Passed in HSE06 and DD-r²SCAN, and missed in the other two. 55 of 57 were found, and missed by 0.13 eV on average (10% of the gap), and by up to 0.67. DD-r²SCAN's missed by 0.13, HISS's by 0.18 and r²SCAN's by 0.28. Differences within a host missed by 0.14 eV, which is 90% of their mean size, though those over 0.2 eV had the right sign in 93% of pairs. The only three in oxides (Ga₂O₃ and ZnO) were all about 0.4 eV too shallow (34 to 71% of their depth). HSE06's gaps of GaN and AlN are 8% too narrow, and the other hybrids' 5 to 16% too wide. Oxides' gaps may be further off.", "relaxation_energies": "Missed. 20 were too large by 0.17 eV on average (53% of the measured mean), as an offset and not a factor, and the other hybrids' were larger still. In GaN about 0.07 eV of that comes from how the measured ones are defined. Changes within a host were good to 28%, and those over 0.1 eV had the right sign in 96% of pairs. Ten phonon energies were 37% too low, largely as they leave out the ions beyond the cell.", "light": "Missed. All 16 energies were too low, by 0.45 eV on average (17%; DD-r²SCAN's missed by 12% and HISS's by 11%) and by up to 1.3 in ZnO, though changes over 0.2 eV within a host all had the right sign. Ten widths in GaN were within 11% on average, but their order was unreliable.", "cross_sections": "Missed badly. 30 of 44 got a value. The 16 that release under three times their relaxation energy were off by a median factor of 10, and by up to 10⁵. The other 14 were off by a median factor of about 6,000, and by up to 10¹⁰ or more, nearly all too low, as were all 7 at attractive centres.", "barriers": "Missed. The cross-sections' own had a value for only 11, which missed by 0.02 eV on average, or as much as their size. Of the 16 classical barriers on the curves, 8 were under 0.1 eV, and the rest were 0.12 to 2.3 eV. So a high barrier or a small cross-section here doesn't show that the real capture is slow."}, "known_error": "A random sample, of 69 levels of 25 defects, was repeated in HSE06 in a cell about twice as large, at one k-point. In gaps over 2 eV the levels moved by 0.3% of the gap on average, the relaxation energies by 1.5% of their mean and the barriers by 5% of theirs. In narrower gaps those were 1.3%, 7% and 27%, the last mostly in a few cases. Cross-sections typically moved under twofold, but at worst by over 10⁵ (in Ge). By the later, fuller set of those repeats, about one in nine distances between the minima, and one in seven Huang–Rhys factors, moved by 10% or more. Searching 26 crossings in all coordinates changed their barriers by about 20% of their mean, and lowered 5 by over 0.1 eV. In a small cell, VASP's HSE06 repeated 172 sums of the two relaxation energies to 0.3% of their mean in the wider gaps, and to 0.5% in the narrower. In one more it ended in another electronic state, and was 55% higher. A barrier that rests on an extended curve is rough. Searching 61 defects again, with three times the random moves, found a lower state at 7 of their 183 stable charges (4%).", "definitions": "Q is the mass-weighted distance along the straight line from the higher charge's minimum (x = 0) to the lower's (x = 1). A charge's relaxation energy is its energy at the other's structure above its own minimum. Its phonon energy is from the cell's curvature along Q about that minimum, and its Huang–Rhys factor counts the phonons in its relaxation. A barrier on the curves is the least classical energy at which the two states meet, with the carrier at its band's edge. Tunnelling or a crossing off the line can make a real activation energy far lower, and a repulsive centre's field adds to it. Marcus's is (released − λ)²/4λ, for the mean relaxation energy λ, where the two are within twofold. A capture is inverted if it releases more than the final charge's relaxation energy. Light's energies are vertical ones, between the level and that band's edge. They're given where they lie in the gap and both charges keep the carrier on the defect, and don't show that it glows. A width is at half height, for a Gaussian. It takes one vibration along the line for all those in the cell, and so is narrower than they would give wherever soft and stiff ones both take part. A cross-section is for direct capture by many phonons alone, into one final structure, and is the coefficient over √(3kT/m), with the density-of-states mass. It leaves out capture through excited or hydrogen-like states, other vibrations, Auger capture and light, so a real one can be far larger. The carrier is taken to be in its band, though many oxides trap holes by themselves. A host's atom between the sites, with an empty site beside it, has sometimes just swung aside by about 1 Å, with its bonds whole. A small v is a vacancy.", "notes_with_values_in_HSE06_unless_they_name_another_method": ["In this host HSE06 traps a hole with no defect, about 0.11 eV from its band's edge. So a defect binds one only by as much as its level is deeper than that.", "Some of these results are doubtful; see the notes after them."], "band_gap_eV": {"HSE06": 5.72, "DD-r²SCAN": 6.58, "HISS": 6.58, "r²SCAN": 4.59}, "level_above_valence_band_eV": {"HSE06": 1.2, "DD-r²SCAN": 1.72, "HISS": 1.79, "r²SCAN": 0.54}, "distance_between_the_minima_u½Å": {"HSE06": 3.12, "DD-r²SCAN": 3.22, "HISS": 3.27, "r²SCAN": 2.28}, "longest_move_of_an_atom_Å": {"HSE06": 0.16, "DD-r²SCAN": 0.17, "HISS": 0.18, "r²SCAN": 0.12}, "part_of_each_relaxation_energy_from_ions_beyond_the_cell_eV": 0.28, "states": [{"charge": -2, "net_spin_μB": 1, "structure_in_HSE06": "One Mg lies on a 7-fold site of Hf, with 7 O at 2.01 to 2.60 Å. One In lies on a 7-fold site of Hf, with 7 O at 2.09 to 2.44 Å. Those two atoms are 3.89 Å apart.", "relaxation_is_a_rough_one_from_an_extended_curve_in": "HSE06, DD-r²SCAN and r²SCAN", "relaxation_energy_eV": {"HSE06": 1.04, "DD-r²SCAN": 1.29, "HISS": 1.44, "r²SCAN": 0.52}, "phonon_energy_meV": {"HSE06": 29, "DD-r²SCAN": 30, "HISS": 31, "r²SCAN": 20}, "Huang_Rhys_factor": {"HSE06": 30.0, "DD-r²SCAN": 38.0, "HISS": 41.0, "r²SCAN": 15.0}}, {"charge": -3, "net_spin_μB": 0, "structure_in_HSE06": "One Mg lies on a 7-fold site of Hf, with 7 O at 2.02 to 2.54 Å. One In lies on a 7-fold site of Hf, with 7 O at 2.09 to 2.42 Å. Those two atoms are 3.92 Å apart.", "relaxation_energy_eV": {"HSE06": 1.39, "DD-r²SCAN": 1.47, "HISS": 1.55, "r²SCAN": 0.91}, "phonon_energy_meV": {"HSE06": 33, "DD-r²SCAN": 33, "HISS": 33, "r²SCAN": 33}, "Huang_Rhys_factor": {"HSE06": 37.0, "DD-r²SCAN": 40.0, "HISS": 41.0, "r²SCAN": 23.0}}], "electron_capture": {"reaction": "In_Hf–Mg_Hf(-2) + e⁻ → In_Hf–Mg_Hf(-3)", "centre": "repulsive", "energy_released_eV": {"HSE06": 4.52, "DD-r²SCAN": 4.86, "HISS": 4.78, "r²SCAN": 4.05}, "Marcus's_barrier_eV": {"HSE06": 2.24, "DD-r²SCAN": 2.19, "HISS": 1.8, "r²SCAN": "over 2.5"}, "emitted_light_eV": {"HSE06": 3.13, "DD-r²SCAN": 3.39, "HISS": 3.23, "r²SCAN": 3.14}, "its_width_at_0_K_eV": {"HSE06": 0.56, "DD-r²SCAN": 0.57, "HISS": 0.58, "r²SCAN": 0.54}, "absorbed_light_that_frees_the_carrier_eV": {"HISS": 6.22}, "doubts_on_the_cross_section": "In HSE06 the capture releases over three times its relaxation energy, where one vibration gives far too little, and other routes usually take over. The coupling along the line is very weak, as it is where symmetry forbids it, so other vibrations, or a band just past the edge, may carry the capture.", "direct_multiphonon_cross_section_at_300_K_cm²": {"HSE06": "under 1e-24", "DD-r²SCAN": "under 1e-24", "HISS": "under 1e-24", "r²SCAN": "under 1e-24"}, "in_HSE06": {"coupling_eV_per_u½Å": 0.0025, "coupling_taken_at": "In_Hf–Mg_Hf(-2)", "Sommerfeld_factor_at_300_K": 0.00016}}, "hole_capture": {"reaction": "In_Hf–Mg_Hf(-3) + h⁺ → In_Hf–Mg_Hf(-2)", "centre": "attractive", "energy_released_eV": {"HSE06": 1.2, "DD-r²SCAN": 1.72, "HISS": 1.79, "r²SCAN": 0.54}, "barrier_rests_on_an_extended_curve_in": "HSE06, DD-r²SCAN, HISS and r²SCAN", "barrier_on_the_curves_eV": {"HSE06": 0.01, "DD-r²SCAN": 0.04, "HISS": 0.02, "r²SCAN": 0.0}, "Marcus's_barrier_eV": {"HSE06": 0.0, "DD-r²SCAN": 0.02, "HISS": 0.01, "r²SCAN": 0.01}, "emitted_light_eV": {"HISS": 0.35}, "absorbed_light_that_frees_the_carrier_eV": {"HSE06": 2.59, "DD-r²SCAN": 3.19, "HISS": 3.35, "r²SCAN": 1.45}, "doubts_on_the_cross_section": "A value over 1.4e-14 cm² passes what s-wave scattering allows at 300 K, so it only shows that the capture is very fast.", "direct_multiphonon_cross_section_at_300_K_cm²": {"HSE06": 5.7e-12, "DD-r²SCAN": 2.2e-12, "HISS": 3.9e-12, "r²SCAN": 4.5e-12}, "its_range_among_the_hybrids_in_decades": 0.4, "in_HSE06": {"coupling_eV_per_u½Å": 0.061, "coupling_taken_at": "In_Hf–Mg_Hf(-2)", "Sommerfeld_factor_at_300_K": 45.0, "coefficient_at_300_K_cm³_per_s": 3.8e-05, "cross_section_cm²": {"150 K": 1.2e-11, "450 K": 3.7e-12}, "its_activation_energy_near_300_K_eV": -0.03}}, "agreement_between_methods": {"the_level_lies": {"in the gap's lower half": "HSE06, DD-r²SCAN, HISS and r²SCAN"}, "the_lower_barrier_on_the_curves_is": {"the hole's": "HSE06, DD-r²SCAN, HISS and r²SCAN"}, "the_electron's_capture_is": {"inverted": "HSE06, DD-r²SCAN, HISS and r²SCAN"}, "the_hole's_capture_is": {"inverted": "HSE06, DD-r²SCAN, HISS and r²SCAN"}, "range_of_λ_among_the_hybrids_as_percent_of_its_mean": 21}, "atoms_in_HSE06": {"orbital_that_takes_the_carrier": "By Löwdin's projections at x = 0.5 and one k-point, which can make like atoms differ, it has 64% on O7 (mostly p), 6% on O15 (mostly p) and 6% on O13 (mostly p), and 3% on the half of the atoms that is furthest from the defect.", "bonds_and_near_distances_that_change_most_Å_from_-2_to_-3": ["Hf2–O7 2.170 → 1.992", "Hf1–O7 2.232 → 2.062", "O5–Mg1 2.130 → 2.276", "Hf2–O14 2.180 → 2.299", "Hf2–O16 2.100 → 2.217", "O7–Mg1 2.166 → 2.072"], "columns": "atom | place at x = 0, in Å from the defect's middle | move to x = 1, in Å | moments at x = 0 and 1, in μB | Bader charges likewise", "nearest_atoms": ["Mg1 | -0.22 1.38 1.35 | 0.08 0.11 -0.08 | 0.01 0.00 | 1.77 1.77", "In1 | 0.22 -1.38 -1.35 | 0.00 0.00 -0.01 | 0.00 0.00 | 2.04 2.04", "O1 | 1.56 0.48 1.51 | 0.00 -0.03 0.02 | 0.02 0.00 | -1.39 -1.40", "O2 | 2.04 -0.38 -1.10 | 0.00 0.00 0.00 | 0.00 0.00 | -1.34 -1.34", "O3 | -0.95 0.15 -0.19 | 0.02 0.01 -0.01 | 0.00 0.00 | -1.42 -1.42", "O4 | 0.55 2.24 3.14 | -0.01 -0.02 0.03 | 0.02 0.00 | -1.38 -1.38", "O5 | -1.35 -0.05 2.45 | 0.01 0.00 -0.01 | 0.00 0.00 | -1.43 -1.42", "O6 | 1.38 -3.00 -2.13 | 0.00 -0.01 -0.01 | 0.00 0.00 | -1.34 -1.34", "O7 | 0.97 2.98 0.50 | -0.04 0.09 -0.02 | 0.80 0.00 | -0.85 -1.40", "O8 | -0.46 0.03 -2.85 | 0.00 0.00 -0.01 | 0.00 0.00 | -1.39 -1.39", "O9 | 0.98 -2.14 0.58 | 0.01 -0.01 -0.01 | 0.00 0.00 | -1.35 -1.35", "O10 | -1.82 2.67 2.21 | 0.00 0.02 0.01 | 0.00 0.00 | -1.44 -1.44", "O11 | -1.40 -2.61 -0.39 | 0.01 0.01 0.00 | 0.00 0.00 | -1.40 -1.40", "O12 | -0.99 -2.57 -3.10 | 0.01 0.02 0.01 | 0.00 0.00 | -1.40 -1.40", "Hf1 | 0.17 3.72 -1.44 | 0.04 -0.05 0.09 | 0.01 0.00 | 2.75 2.75", "O13 | 1.39 2.21 -2.07 | 0.02 -0.01 -0.07 | 0.04 0.00 | -1.35 -1.37", "O14 | 3.82 5.18 2.41 | -0.01 -0.01 0.01 | 0.00 0.00 | -1.41 -1.42", "Hf2 | 2.75 4.18 0.79 | -0.15 -0.07 -0.02 | 0.01 0.00 | 2.75 2.75", "O15 | 1.46 5.55 1.51 | 0.04 0.11 -0.01 | 0.04 0.00 | -1.35 -1.37", "O16 | 4.26 5.27 -0.20 | -0.02 -0.01 -0.01 | 0.00 0.00 | -1.41 -1.42"]}, "curves_in_HSE06": {"columns": "x | Q in u½Å | the cell's energy in eV above its own minimum, of In_Hf–Mg_Hf(-2) | of In_Hf–Mg_Hf(-3). Brackets mark a point that the curve leaves out, as one charge's electrons are changing their state there or before it, and a dash one that wasn't obtained.", "points": ["-1.62 | -5.06 | 2.605 | 6.779", "-1.20 | -3.73 | 1.402 | 4.858", "-0.79 | -2.45 | 0.603 | 3.303", "-0.39 | -1.22 | 0.147 | 2.063", "0.00 | 0.00 | 0.000 | 1.104", "0.25 | 0.78 | 0.059 | 0.636", "0.50 | 1.56 | 0.224 | 0.290", "0.75 | 2.34 | 0.456 | 0.075", "1.00 | 3.12 | (0.629) | 0.000", "1.34 | 4.19 | (0.831) | 0.153", "1.68 | 5.23 | (1.289) | 0.617", "2.00 | 6.25 | (2.074) | 1.419", "2.33 | 7.27 | – | 2.623"]}, "host_crystal": {"primitive_cell_Å": ["5.1136 0.0000 -0.0068", "0.0000 5.1816 0.0000", "-0.8647 0.0000 5.2237"], "supercell_matrix": [[-1, 2, -1], [1, 2, 1], [2, -1, -1]], "nearest_image_Å": 12.4, "means_over_directions_in_r²SCAN": {"optical_permittivity": 4.55, "static_permittivity": 17.6, "mean_longitudinal_optical_phonon_meV": 83}, "masses_of_one_band_and_valley_in_HSE06": {"electron": {"density_of_states": 1.6, "harmonic_mean": 1.3}, "hole": {"density_of_states": 3.1, "harmonic_mean": 2.7}}}, "notes_on_the_results": {"notes_with_values_in_HSE06_unless_they_name_another_method": ["This In_Hf–Mg_Hf(-2) lies 0.15 eV above the lowest that was found at that charge, and so is metastable. The level between the two charges' lowest states is at 1.35 eV from the valence band's edge.", "In_Hf–Mg_Hf(-2) is never the lowest charge (a negative U), by at least 0.42 eV: -1 and -3 are equal at 1.77 eV from the valence band's edge.", "In the search for starts this pair at -2 and -3 lay above its separated parts at every Fermi level, so there it isn't bound, and would last only while they can't move.", "In HISS the carrier changes its orbital on the defect between the minima. The curves keep to one orbital, so barriers beyond that change are less sure."]}, "run_times": ["HSE06 relaxation and search for lower electronic states in our DFT code, 4 runs (144 atoms): 28 to 67 s each on one H100.", "HSE06 in our DFT code: both charges' relaxations, the points of both curves, and the searches for lower electronic states (144 atoms): 285 s on one H100.", "HSE06 relaxation of the perfect supercell, and band edges in the primitive cell, in our DFT code (144 atoms): 19 s on one H200.", "HSE06 electron–phonon couplings with the band edges in our DFT code (144 atoms): 178 s on one H100.", "DD-r²SCAN in our DFT code: both charges' relaxations, the points of both curves, and the searches for lower electronic states (144 atoms): 289 s on one H100.", "DD-r²SCAN relaxation of the perfect supercell, and band edges in the primitive cell, in our DFT code (144 atoms): 17 s on one H200.", "HISS in our DFT code: both charges' relaxations, the points of both curves, and the searches for lower electronic states (144 atoms): 320 s on one H100.", "HISS relaxation of the perfect supercell, and band edges in the primitive cell, in our DFT code (144 atoms): 49 s on one H200.", "r²SCAN in our DFT code: both charges' relaxations, the points of both curves, and the searches for lower electronic states (144 atoms): 1,611 s on 32 vCPUs (AMD EPYC 9755).", "r²SCAN relaxation of the perfect supercell, and band edges in the primitive cell, in our DFT code (144 atoms): 20 s on 32 vCPUs (AMD EPYC)."]}